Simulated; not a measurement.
{"material": "amorphous SiO₂/largely crystalline HfO₂ with an oxide layer of 75% Ce and 25% Sc", "family": "dipole layers between amorphous silica and largely crystalline hafnia", "design": {"dopant": "Ce", "codopant": "Sc", "share": 25}, "added_cations_1e14_per_cm2": {"Ce": 5.44, "Sc": 1.81}, "method": "Learned potentials made this structure. NEP89 quenched the two films, and PET-MAD relaxed them, and then, with every mass set to 25 u, melted the middle of the stack at 5000 K, held it at 3200 K for 4.5 ps, cooled it to 1400 K in 9 ps and then to 100 K, and relaxed it. r²SCAN at 500 eV (PAW, Γ point, dipole correction) then relaxed it for up to 12 steps, towards 0.12 eV/Å. Atoms tagged 0 stayed where the potentials put them, and those tagged 2 moved as one body. The undoped stacks' and crystalline oxides' values were calculated beforehand in the DFT code, with the same PAW files. A threshold shift is the vacuum step of a blank, which is the same stack with a layer of HfO₂, less this stack's.", "check_against_measurements": "This method missed its check: for six elements, differences between mean shifts were 0.32 V off, where 0.25 was allowed and predicting no change gives 0.44. That supports a large change's direction, and not its size. The other quantities are unchecked. No measured shift was compared for Ce. Measured with Sc alone, in other stacks: −0.05 V for a whole film of its oxide, with fixed charge taken out (Adachi et al., ECS Transactions 11(4), 157, 2007).", "limits": "There is no silicon channel, gate metal or fixed charge, and the layer was put at the interface by hand. The potentials have no explicit long-range electrostatics. PET-MAD's energies favour large dipoles more than r²SCAN's do, so it probably exaggerates differences between layers. The slab's free faces can set its gap. The melt's height is fixed by an assumed volume for each oxide, which the added thickness mostly repeats.", "note": "This is one small glass. Its step scatters from glass to glass by 0.6 to 1.2 V, depending on the layer, so only the mean of many is a prediction. A state's shares are as the DFT code divides it among the atoms, and another division would give other shares.", "zero_of_the_shifts": "The blank only adds HfO₂ to HfO₂, which should shift nothing, yet its vacuum step lies 0.26 ± 0.05 V from that of the stack with no layer, for an unknown cause. So the zero of these shifts is unsure by about that much, and those from the blank were mostly more negative than the measured ones.", "threshold_shift_of_all_cells_V": {"mean": -0.376, "standard_error": 0.057, "cells": 125, "mean_from_the_stack_with_no_layer": -0.111}, "r2SCAN": {"vacuum_step_hafnia_less_silica_eV": -1.196, "slab_gap_eV": 1.485, "highest_filled_state_shares": {"Si": 0.02, "O": 0.93, "Hf": 0.03, "Ce": 0.01, "Sc": 0.0}, "lowest_empty_state_shares": {"Si": 0.0, "O": 0.04, "Hf": 0.0, "Ce": 0.95, "Sc": 0.0}, "threshold_shift_V": -0.886, "largest_force_left_eV_per_angstrom": 0.114, "dopants": {"Ce": {"effective_coordination_number": 4.53, "oxygen_bond_angstrom": 2.202, "share_of_its_oxygens_on_Si": 0.42, "share_of_its_oxygens_on_Hf": 0.5}, "Sc": {"effective_coordination_number": 4.64, "oxygen_bond_angstrom": 2.05, "share_of_its_oxygens_on_Si": 0.8, "share_of_its_oxygens_on_Hf": 0.1}}, "Si_O_Si_bridges": 39, "oxygens_on_one_Si": 18, "O_O_bonds": 0}, "structure_from_the_learned_potentials": {"cell_angstrom": [10.5, 10.5, 29.0], "elements": "Si Si Si O O Si O Si O O O O O Si O Si O Si O O O Si O O Si O O O O O Si Si Si O Si Si O Si O O O O Si O Si O O O O O Si Si O O O Si Si O O O Si O O Si O O O O O O O O Hf O O O Hf O O O O O O O O O O O Hf Hf O O O O Hf O Hf Hf Hf Hf Hf O O O O Hf O Hf O Hf Hf O O O O Hf O O Hf O Hf Hf Hf O O Hf Hf O Hf Hf O O O O Hf O O O O O O O O O O Ce O Sc Ce Ce O O Ce Ce Sc O O O O O O O Ce O O O O", "tags": "10000010011110101010001000001111110011000001101000111111111011110110100012221221221222211111122111212121121212221121112221122111221221211122122111111111111111111111111", "positions_angstrom": [[4.38, 7.844, 11.33], [4.351, 6.326, 8.717], [2.448, 8.462, 7.868], [2.838, 4.144, 6.028], [7.627, 9.33, 5.17], [5.653, 1.527, 7.618], [5.104, 0.801, 8.943], [7.677, 0.293, 5.865], [6.146, 0.677, 6.298], [0.625, 1.75, 11.149], [9.347, 10.469, 12.428], [4.07, 6.556, 10.319], [1.596, 0.199, 13.154], [7.079, 5.138, 5.97], [1.801, 7.252, 17.744], [1.261, 4.443, 6.278], [2.12, 4.267, 10.554], [0.442, 7.311, 6.219], [4.703, 9.122, 10.393], [1.574, 8.473, 6.485], [0.241, 3.421, 5.477], [9.214, 2.897, 5.793], [9.193, 1.253, 9.567], [8.537, 1.519, 5.134], [8.112, 7.9, 5.8], [5.745, 7.101, 8.559], [7.882, 7.853, 7.421], [10.353, 6.924, 7.67], [10.051, 3.813, 9.96], [4.831, 0.72, 16.342], [0.092, 7.498, 9.153], [1.15, 0.344, 14.724], [5.913, 8.494, 13.892], [0.5, 6.136, 9.963], [7.291, 6.694, 8.41], [4.309, 4.074, 6.707], [8.116, 0.94, 16.203], [7.896, 3.361, 12.892], [3.362, 9.729, 8.216], [4.557, 2.524, 7.019], [8.149, 4.062, 5.409], [8.451, 0.153, 7.283], [8.473, 1.536, 8.151], [9.581, 8.337, 10.049], [3.993, 10.328, 9.589], [7.405, 5.312, 7.562], [1.403, 8.467, 9.124], [3.285, 7.091, 7.782], [7.002, 2.208, 8.221], [9.685, 7.836, 5.366], [4.997, 3.591, 13.115], [9.754, 2.374, 10.636], [7.928, 6.394, 9.854], [5.578, 7.787, 12.417], [8.55, 2.627, 11.627], [3.99, 9.963, 15.63], [1.762, 7.477, 13.0], [0.46, 1.794, 15.052], [6.436, 3.889, 12.412], [4.376, 4.826, 8.141], [2.418, 4.599, 12.178], [8.43, 7.313, 13.291], [3.988, 4.769, 12.535], [0.881, 4.601, 9.517], [0.984, 4.418, 7.898], [2.87, 0.496, 10.504], [5.333, 3.661, 14.728], [9.368, 2.627, 7.391], [4.603, 9.43, 14.241], [7.318, 6.586, 5.236], [1.026, 5.926, 5.64], [5.529, 4.662, 5.781], [4.074, 0.963, 18.3], [3.632, 6.276, 22.043], [6.119, 1.03, 23.803], [3.632, 9.776, 22.045], [6.411, 2.762, 19.752], [6.161, 6.277, 21.846], [0.914, 6.272, 21.867], [10.044, 6.18, 18.283], [6.118, 4.528, 23.8], [3.32, 1.022, 23.863], [7.798, 9.629, 18.194], [8.559, 8.024, 23.866], [0.874, 4.523, 23.823], [6.119, 8.033, 23.796], [8.888, 2.769, 22.051], [9.109, 7.82, 16.356], [6.513, 9.694, 19.798], [0.663, 7.786, 16.128], [2.584, 4.192, 16.543], [10.223, 4.536, 20.225], [2.697, 2.414, 18.788], [6.161, 9.783, 21.842], [2.171, 6.273, 23.446], [4.985, 1.146, 20.135], [1.011, 6.381, 19.663], [6.173, 6.231, 19.668], [10.006, 1.021, 22.346], [1.04, 9.602, 19.748], [7.412, 9.774, 23.431], [0.137, 5.896, 15.453], [0.915, 9.774, 21.865], [10.332, 3.059, 18.033], [5.152, 2.86, 18.001], [2.17, 2.772, 23.446], [5.107, 9.687, 18.448], [10.003, 4.521, 22.349], [4.964, 4.424, 20.148], [7.412, 6.274, 23.433], [2.17, 9.774, 23.447], [8.888, 9.772, 22.049], [7.482, 4.536, 19.876], [4.98, 7.942, 20.208], [6.163, 2.772, 21.843], [0.982, 2.965, 19.689], [1.83, 3.394, 13.087], [0.14, 1.032, 20.053], [7.411, 2.77, 23.432], [3.319, 8.023, 23.862], [4.75, 4.526, 22.327], [3.672, 4.327, 18.251], [3.659, 8.127, 18.468], [0.916, 2.768, 21.864], [3.634, 2.775, 22.047], [8.824, 7.894, 18.452], [8.784, 4.546, 18.308], [7.479, 6.291, 18.002], [4.749, 8.027, 22.325], [4.751, 1.026, 22.326], [1.893, 7.767, 14.557], [0.875, 8.025, 23.823], [8.558, 4.52, 23.864], [10.168, 8.006, 20.196], [10.004, 8.024, 22.348], [7.572, 0.998, 19.942], [7.686, 2.712, 18.11], [7.77, 2.204, 14.034], [0.875, 1.025, 23.823], [8.561, 1.02, 23.865], [7.477, 7.881, 20.001], [8.889, 6.273, 22.054], [3.318, 4.525, 23.861], [2.272, 7.964, 20.074], [1.58, 5.875, 12.696], [9.044, 0.895, 18.119], [2.976, 8.064, 12.109], [2.553, 1.634, 12.134], [0.286, 9.956, 11.262], [8.063, 6.263, 15.241], [10.398, 9.426, 18.088], [7.128, 9.55, 13.977], [6.62, 2.503, 15.984], [0.944, 3.929, 15.313], [8.62, 0.159, 14.313], [2.191, 4.759, 19.529], [8.774, 4.673, 13.3], [8.253, 4.338, 16.27], [2.606, 10.14, 18.679], [3.756, 8.684, 16.559], [0.385, 8.028, 12.355], [4.344, 2.183, 12.704], [9.083, 6.476, 11.697], [6.206, 7.252, 14.911], [0.038, 9.735, 15.156], [2.535, 0.212, 15.54], [4.552, 6.21, 18.277]]}, "structure_after_r2SCAN": {"cell_angstrom": [10.5, 10.5, 29.0], "elements": "Si Si Si O O Si O Si O O O O O Si O Si O Si O O O Si O O Si O O O O O Si Si Si O Si Si O Si O O O O Si O Si O O O O O Si Si O O O Si Si O O O Si O O Si O O O O O O O O Hf O O O Hf O O O O O O O O O O O Hf Hf O O O O Hf O Hf Hf Hf Hf Hf O O O O Hf O Hf O Hf Hf O O O O Hf O O Hf O Hf Hf Hf O O Hf Hf O Hf Hf O O O O Hf O O O O O O O O O O Ce O Sc Ce Ce O O Ce Ce Sc O O O O O O O Ce O O O O", "tags": "10000010011110101010001000001111110011000001101000111111111011110110100012221221221222211111122111212121121212221121112221122111221221211122122111111111111111111111111", "positions_angstrom": [[4.105, 7.798, 11.294], [4.351, 6.326, 8.717], [2.448, 8.462, 7.868], [2.838, 4.144, 6.028], [7.627, 9.33, 5.17], [5.653, 1.527, 7.618], [5.093, 0.795, 8.95], [7.677, 0.293, 5.865], [6.146, 0.677, 6.298], [0.453, 1.714, 11.273], [9.079, 10.396, 12.272], [3.945, 6.514, 10.278], [1.381, 0.013, 13.083], [7.079, 5.138, 5.97], [1.231, 6.929, 17.557], [1.261, 4.443, 6.278], [2.021, 4.171, 10.561], [0.442, 7.311, 6.219], [4.495, 9.123, 10.453], [1.574, 8.473, 6.485], [0.241, 3.421, 5.477], [9.214, 2.897, 5.793], [9.219, 1.203, 9.537], [8.537, 1.519, 5.134], [8.112, 7.9, 5.8], [5.745, 7.101, 8.559], [7.882, 7.853, 7.421], [10.353, 6.924, 7.67], [9.976, 3.789, 9.982], [4.42, 0.397, 16.208], [0.086, 7.466, 9.15], [0.757, 0.126, 14.597], [5.561, 8.349, 13.82], [0.455, 6.095, 9.949], [7.291, 6.694, 8.41], [4.309, 4.074, 6.707], [7.624, 0.624, 16.018], [7.649, 3.162, 12.793], [3.362, 9.729, 8.216], [4.557, 2.524, 7.019], [8.149, 4.062, 5.409], [8.451, 0.153, 7.283], [8.473, 1.536, 8.151], [9.516, 8.31, 9.956], [3.929, 10.375, 9.597], [7.405, 5.312, 7.562], [1.406, 8.428, 9.136], [3.285, 7.091, 7.782], [7.002, 2.208, 8.221], [9.685, 7.836, 5.366], [4.81, 3.623, 13.153], [9.641, 2.345, 10.645], [7.908, 6.345, 9.851], [5.255, 7.603, 12.389], [8.291, 2.559, 11.451], [3.529, 9.684, 15.495], [1.46, 7.374, 12.928], [-0.058, 1.527, 14.789], [6.233, 3.859, 12.369], [4.376, 4.826, 8.141], [2.193, 4.506, 12.195], [7.963, 6.919, 13.183], [3.749, 4.745, 12.584], [0.82, 4.558, 9.509], [0.984, 4.418, 7.898], [2.81, 0.61, 10.476], [5.263, 3.818, 14.734], [9.368, 2.627, 7.391], [4.205, 9.258, 14.104], [7.318, 6.586, 5.236], [1.026, 5.926, 5.64], [5.529, 4.662, 5.781], [3.463, 0.592, 18.103], [2.974, 5.862, 21.832], [5.461, 0.615, 23.591], [2.974, 9.361, 21.834], [5.749, 2.408, 19.54], [5.504, 5.862, 21.634], [0.256, 5.858, 21.655], [9.486, 5.776, 18.065], [5.46, 4.113, 23.588], [2.662, 0.608, 23.652], [7.237, 9.236, 18.028], [7.901, 7.609, 23.654], [0.216, 4.108, 23.611], [5.461, 7.618, 23.584], [8.23, 2.355, 21.84], [8.563, 7.489, 16.174], [5.925, 9.28, 19.606], [0.141, 7.58, 15.969], [1.844, 3.91, 16.378], [9.595, 4.12, 20.006], [2.073, 2.027, 18.549], [5.503, 9.368, 21.63], [1.513, 5.859, 23.235], [4.331, 0.792, 19.927], [0.422, 5.988, 19.478], [5.553, 5.814, 19.45], [9.348, 0.606, 22.135], [0.45, 9.186, 19.554], [6.754, 9.36, 23.219], [-0.34, 5.765, 15.17], [0.258, 9.36, 21.654], [9.71, 2.564, 17.925], [4.518, 2.517, 17.773], [1.512, 2.357, 23.234], [4.523, 9.319, 18.286], [9.345, 4.106, 22.137], [4.328, 4.033, 19.942], [6.754, 5.859, 23.222], [1.513, 9.359, 23.235], [8.23, 9.357, 21.838], [6.861, 4.147, 19.698], [4.365, 7.529, 19.996], [5.505, 2.358, 21.632], [0.404, 2.55, 19.52], [1.584, 3.306, 13.084], [-0.475, 0.604, 19.857], [6.753, 2.356, 23.221], [2.661, 7.609, 23.651], [4.092, 4.111, 22.115], [3.012, 3.956, 17.99], [3.079, 7.75, 18.277], [0.258, 2.353, 21.652], [2.976, 2.36, 21.836], [8.24, 7.488, 18.239], [8.257, 4.138, 18.186], [6.914, 5.842, 17.752], [4.091, 7.613, 22.113], [4.093, 0.611, 22.115], [1.526, 7.626, 14.49], [0.217, 7.61, 23.612], [7.9, 4.106, 23.652], [9.546, 7.601, 19.977], [9.346, 7.609, 22.137], [6.936, 0.633, 19.72], [7.046, 2.377, 17.877], [7.386, 1.96, 13.851], [0.217, 0.61, 23.612], [7.903, 0.605, 23.653], [6.858, 7.443, 19.765], [8.231, 5.858, 21.842], [2.66, 4.11, 23.65], [1.674, 7.554, 19.901], [1.283, 5.778, 12.582], [8.459, 0.52, 17.999], [2.649, 7.975, 12.004], [2.393, 1.548, 12.202], [0.083, 9.904, 11.17], [7.48, 5.894, 15.163], [9.845, 9.026, 17.866], [6.777, 9.389, 13.804], [6.126, 2.128, 15.817], [0.138, 3.73, 15.103], [8.289, -0.01, 14.134], [1.57, 4.355, 19.333], [8.677, 4.312, 13.315], [8.105, 3.956, 16.089], [2.024, 9.754, 18.534], [3.237, 8.398, 16.388], [0.063, 7.929, 12.317], [4.157, 2.17, 12.918], [8.994, 6.289, 11.712], [5.792, 7.154, 14.899], [-0.37, 9.507, 14.982], [2.094, 0.025, 15.514], [3.953, 5.817, 18.052]]}, "run_times": ["melt and quench of 2 cells with the learned potential PET-MAD, 64 runs (167 atoms): 2,553 to 7,236 s each on 4 vCPUs (AMD EPYC, Intel Xeon).", "r²SCAN relaxation, 128 runs (167 atoms): 514 to 8,829 s each on 16 vCPUs (AMD EPYC, Intel Xeon).", "HSE06 single point, 4 runs (167 atoms): 463 to 1,348 s each on 16 vCPUs (AMD EPYC, Intel Xeon)."]}